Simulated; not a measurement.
{"formula": "Li(O2)4", "space_group": "R-3m", "property": "electric field gradients and quadrupole couplings", "method": {"name": "r²SCAN+rVV10", "program": "dft", "known_error": "These runs use the DFT code's usual PAW data, as the ground state did."}, "notes": ["The gradients are for atoms at rest. Vzz is the tensor's principal value of largest size. A coupling is the size of eQVzz/h, for the isotope's tabulated quadrupole moment Q (Stone, IAEA, INDC(NDS)-0833, 2021). A site's number counts its element's sites in the structure's order.", "The gradients are those of the magnetic state, whose order, uneven filling of the orbitals or slight distortion can give a site a gradient or an asymmetry that the structure's symmetry forbids. Where it makes a site's atoms differ, the largest is given. An NQR line leaves out the hyperfine field of that order, which would split it.", "The remaining notes are on the crystal's structure and ground state.", "r²SCAN+rVV10 can give a metal moments that are too large, or that the real one lacks, and can choose the wrong order."], "caution": "Some of these results are doubtful; see the notes after them.", "structure": {"cell": {"a": 5.662, "c": 11.28}, "sites": [["Li", "3a", 0, 0, 0], ["O", "6c", 0, 0, 0.4467], ["O", "18h", 0.1653, 0.8347, 0.7784]], "relaxed_in": "r²SCAN+rVV10", "starting_structure": "a calculated one from the Materials Project"}, "values": {"sites": {"Li": {"Vzz_1e21_V_per_m2": -0.1, "asymmetry": 0.0, "Vzz_axis": "along c", "isotope": "7Li", "quadrupole_coupling_size_MHz": 0.097, "highest_NQR_line_MHz": 0.048}, "O1": {"Vzz_1e21_V_per_m2": 13.1, "asymmetry": 0.0, "isotope": "17O", "quadrupole_coupling_size_MHz": 8.11, "highest_NQR_line_MHz": 2.43}, "O2": {"Vzz_1e21_V_per_m2": 17.1, "asymmetry": 0.47, "isotope": "17O", "quadrupole_coupling_size_MHz": 10.6, "highest_NQR_line_MHz": 3.05}}}, "ground_state": {"method": "r²SCAN+rVV10", "program": "dft", "energy_above_hull_meV_per_atom": 44, "magnetic_order": "ferrimagnetic", "kind_of_order_is_decided_in_this_method": false}, "notes_on_the_results": {"notes": ["At O1 and O2, a coarser mesh of k-points may change the gradient by up to a quarter, or by 0.04 × 10²¹ V/m² where it is small.", "The remaining notes are on the crystal's structure and ground state.", "The crystal's relaxation began in space group P1 with 9 atoms in the primitive cell, and ended within 0.03 Å of the higher symmetry of space group R-3m.", "The crystal's strongest bonds, judged by their lengths, formed chains before its relaxation, and now form a three-dimensional network.", "Learned potentials relaxed some other structures of this formula and put them higher, and DFT didn't calculate them, so one may still be lower.", "The magnetic order is undecided, since the lowest states are too close to rank with confidence.", "The crystal's O₂ or O₃ groups have unpaired electrons, which r²SCAN+rVV10 spreads into a band. The superoxides of K, Rb and Cs are really insulators (Kováčik et al., 2012, arXiv:1206.1423), and this crystal may well be one too."]}, "run_times": {"this_property": ["r²SCAN+rVV10 single point with electric field gradients (9 atoms, 4,050 k-points, spin-polarised): 3.0 min on 16 vCPUs (Intel Xeon).", "r²SCAN+rVV10 single point with electric field gradients on a coarser k-mesh as a check (9 atoms, 1,815 k-points, spin-polarised): 59 s on 16 vCPUs (Intel Xeon).", "Together these used 64 vCPU-minutes."]}}